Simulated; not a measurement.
{"formula": "LaRhPdSb2", "space_group": "P4/nmm", "property": "band gap", "method": {"name": "HSE06, without phonons or spin–orbit coupling, but for the values that name the coupling", "program": "dft", "known_error": "In our tests HSE06 closed several narrow gaps, of up to 0.3 eV, and an optical one of 0.75 eV. A zero can also be false where the real crystal has a lower symmetry."}, "structure": {"origin_choice": 2, "cell": {"a": 4.625, "c": 10.421}, "sites": [["La", "2c", 0.25, 0.25, 0.2466], ["Rh", "2c", 0.25, 0.25, 0.6157], ["Pd", "2a", 0.75, 0.25, 0], ["Sb", "2b", 0.75, 0.25, 0.5], ["Sb", "2c", 0.25, 0.25, 0.8642]], "relaxed_in": "r²SCAN", "starting_structure": "a calculated one from the Open Quantum Materials Database"}, "values": {"band_gap_eV": 0.0, "band_gap_with_spin_orbit_eV": 0.0}, "ground_state": {"method": "r²SCAN", "program": "dft", "energy_above_hull_meV_per_atom": 0, "band_gap_eV": 0.0, "band_gap_with_spin_orbit_eV": 0.0, "magnetic_order": "none"}, "notes_on_the_results": {"notes": ["When HSE06 is made self-consistent with spin–orbit coupling, there is still no gap."]}, "run_times": {"this_property": ["HSE06 single point with band energies (10 atoms, 64 k-points, bands at 5 k-points): 28 s on 16 vCPUs (AMD EPYC).", "r²SCAN+SOC single point with band energies (10 atoms, 128 k-points, with a search for the band edges over many further k-points): 29 s on 16 vCPUs (AMD EPYC).", "HSE06+SOC single point with band energies (10 atoms, 64 k-points, bands at 3 k-points): 2.6 min on 32 vCPUs (AMD EPYC).", "Together these used 99 vCPU-minutes."]}}